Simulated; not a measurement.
{"formula": "Sr2MnAs2", "space_group": "Ibam", "property": "orbital make-up of the electronic states", "method": {"name": "r²SCAN+rVV10, with Löwdin's projections of the states", "program": "our DFT code", "known_error": "In our tests on 61 crystals, our DFT code and VASP agreed within 0.05 eV on a centre and 1 point on a share nine times in ten, but another choice of orbitals often changes a share by 10 to 60% of itself, and typically moves a centre by 0.1 eV, or by 0.3 for an early metal's d and 0.7 for a metal's p."}, "notes": ["Our DFT code projects the states on free atoms' orbitals, made orthogonal by Löwdin's method, and our own script averages over energy, so counts and shares are approximate.", "A shell's centre is the mean energy of the middle 80% of its filled states, over all its element's atoms, and its marks are the means around their 10% and 90% points. Its count includes its share of the bonds, so a formally empty shell has one too.", "Energies are from the valence-band top, and states are counted down to −12 eV, or −17 for As 4s and As 4p. A shell may have gaps between its marks, so its centre is a mean and needn't be a level. Weight in a distant band can pull a mark far out, and the centre too.", "The shares of the highest filled and the lowest empty state are means over any states that are degenerate with them. Those within 0.3 eV can differ, since a flatter band nearby can outweigh that state.", "The rest of the states lies in shells that aren't named, such as most elements' outer s, or in no orbital, as between the atoms. Most metals' empty p shells aren't projected on, so their neighbours' counts and shares take in part of that weight.", "The empty d shell of Sr is projected on for the shares, and not for the counts.", "The d shell of Sr is wide enough to take in part of the neighbours' states, so its weight in the filled states can be too high.", "The remaining notes are on the crystal's structure and ground state.", "Without a U, the gap in r²SCAN+rVV10 of a compound with moments on an open d shell can be several times too narrow.", "r²SCAN+rVV10 can choose the wrong magnetic order, or give one to a crystal that really has none."], "structure": {"cell": {"a": 6.72, "b": 12.798, "c": 6.26}, "sites": [["Sr", "8j", 0.1847, 0.3575, 0], ["Mn", "4a", 0, 0, 0.25], ["As", "8j", 0.2134, 0.1117, 0]], "relaxed_in": "r²SCAN+rVV10", "starting_structure": "a calculated one, made by putting other elements into a structure from the Materials Project or the Crystallography Open Database and relaxing it with the learned potential PET-OMat"}, "values": {"filled_shells": {"Mn 3d": {"electrons_per_atom": 5.5, "centre_eV": -2.7, "lower_mark_eV": -3.5, "upper_mark_eV": -0.7}, "As 4s": {"electrons_per_atom": 1.8, "centre_eV": -9.88, "lower_mark_eV": -10.3, "upper_mark_eV": -8.4}, "As 4p": {"electrons_per_atom": 4.8, "centre_eV": -1.71, "lower_mark_eV": -3.4, "upper_mark_eV": -0.4}}, "shares_within_0.3_eV_of_the_valence_band_top_percent": {"As 4p": 62, "Mn 3d": 20, "Sr 4d": 15, "the rest": 3}, "shares_within_0.3_eV_of_the_conduction_band_bottom_percent": {"Sr 4d": 70, "Mn 3d": 17, "As 4p": 6, "the rest": 6}, "shares_of_the_highest_filled_state_percent": {"As 4p": 57, "Mn 3d": 32, "Sr 4d": 8, "As 4s": 1, "the rest": 2}, "shares_of_the_lowest_empty_state_percent": {"Sr 4d": 75, "Mn 3d": 15, "As 4p": 6, "the rest": 5}}, "ground_state": {"method": "r²SCAN+rVV10", "program": "our DFT code", "energy_above_hull_meV_per_atom": 0, "magnetic_order": "antiferromagnetic"}, "run_times": {"this_property": ["Our DFT code, r²SCAN+rVV10 single point with density of states, 2 runs (20 atoms, 5×5×5 k-mesh, 10×10×10 k-mesh for the density of states, spin-polarised): 3.0 to 3.5 min each on 16 vCPUs (AMD EPYC).", "Of these, the runs added for the analysis of the shells (methods run: r²SCAN+rVV10) used 56 vCPU-minutes.", "Of these, the runs added for the analysis of the band edges (methods run: r²SCAN+rVV10) used 48 vCPU-minutes.", "A calculation may also rest on runs that weren't added for it."]}}